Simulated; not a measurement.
{"formula": "TiTa8W2", "space_group": "C2/m", "property": "Bader charges", "method": {"name": "r²SCAN, with Bader's analysis of the density", "program": "our DFT code", "known_error": "In our tests on over 100 crystals, our DFT code's and VASP's mean charges of an element differed by 0.01 e in the median, and by about 0.3 e at most, in perchlorates, where our DFT code's match a calculation with all the electrons."}, "notes": ["Sites are numbered by element in the order of the structure's list, and are given only where an element's atoms differ by 0.05 e or more.", "A Bader charge is not an oxidation state: in a salt it's usually smaller, and in an alloy it also counts how the atoms share the space.", "Our own script averages the atoms' charges, and gives any maximum of the density on a bond between two like atoms of a non-metal or metalloid to those atoms.", "Electrons between the atoms, as in an electride, count as an atom's unless the density has a maximum there.", "The values leave out spin–orbit coupling."], "caution": "The crystal's structure or ground state is in some doubt; see the notes after the results.", "structure": {"cell": {"a": 13.545, "b": 4.616, "c": 7.106, "beta": 119.85}, "sites": [["Ti", "2a", 0, 0, 0], ["Ta", "4i", 0.0955, 0, 0.458], ["Ta", "4i", 0.1828, 0, 0.9215], ["Ta", "4i", 0.3591, 0, 0.8064], ["Ta", "4i", 0.452, 0, 0.2688], ["W", "4i", 0.2726, 0, 0.361]], "relaxed_in": "r²SCAN", "starting_structure": "a calculated one from the Alexandria database"}, "values": {"mean_charges_e": {"Ti": 1.07, "Ta": 0.1, "W": -0.95}, "charges_of_unlike_sites_e": {"Ta1": 0.21, "Ta2": 0.07, "Ta3": 0.19, "Ta4": -0.06}, "mean_basin_volumes_Å3": {"Ti": 11.0, "Ta": 17.7, "W": 20.1}}, "ground_state": {"method": "r²SCAN", "program": "our DFT code", "energy_above_hull_meV_per_atom": 23, "magnetic_order": "antiferromagnetic", "kind_of_order_is_decided_in_this_method": false}, "notes_on_the_results": {"notes": ["The remaining notes are on the crystal's structure and ground state.", "The magnetic order is undecided, since the lowest states are too close to rank with confidence. Only some starts reach its moments, and DFT often gives such a metal moments that the real one lacks, so this one's may not be real."]}, "run_times": {"this_property": ["Our DFT code, r²SCAN single point with Bader charges (22 atoms, 288 k-points, spin-polarised): 3.4 min on 16 vCPUs (AMD EPYC)."]}}